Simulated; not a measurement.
{"title": "Infrared bands before and after a step. SiH₂Cl₂(g) → SiHCl₂* + H*, at neighbouring atoms of two dimers in one row (bare Ge and bare Ge) on Si(001)-2×1", "sort": "dissociative adsorption", "process": "epitaxy on Si from the vapour, or its doping, pretreatment or contamination", "equation": "SiH₂Cl₂(g) → SiHCl₂* + H*", "surface": "Si(001)-2×1: rows of dimers, eight to a cell. It is clean. The site is neighbouring atoms of two dimers in one row (Ge and Ge), which are bare. In the equation, * marks a group on the surface.", "molecules": ["dichlorosilane"], "series": [{"series": "dissociative adsorption, as the site's atoms change (reaction: SiH₂Cl₂(g) → SiHCl₂* + H*; crystal: Si; face: (001)-2×1; cover of the other sites: none; site: neighbouring atoms of two dimers in one row)", "what_changes": "the site's atoms", "here": "at neighbouring atoms of two dimers in one row (bare Ge and bare Ge)"}, {"series": "dissociative adsorption, as the reaction changes (crystal: Si; face: (001)-2×1; cover of the other sites: none; at neighbouring atoms of two dimers in one row (bare Ge and bare Ge))", "what_changes": "the reaction", "here": "SiH₂Cl₂(g) → SiHCl₂* + H*"}, {"series": "dissociative adsorption, as the site changes (reaction: SiH₂Cl₂(g) → SiHCl₂* + H*; crystal: Si; face: (001)-2×1; cover of the other sites: none; site's atoms: Ge and Ge)", "what_changes": "the site", "here": "at neighbouring atoms of two dimers in one row (bare Ge and bare Ge)"}], "method": {"structures": "The slab has 7 atomic layers, and was built at the bulk's r²SCAN+rVV10 lattice constants. Its lowest two layers are held, as is the underside's ending of H. The top's reconstruction and cover were chosen, and weren't tested against others. A learned potential (or in a few steps a rule) proposed the step's product, and r²SCAN+rVV10 in our DFT code relaxed it and the surface before the step. Lower forms may exist. The periodic cell is 15.37 by 15.37 Å at 90°, with about 10 Å of vacuum along z. For this record each method relaxed all but the 64 held atoms again, in that same cell, by our quasi-Newton optimiser on VASP's forces, to 0.015 eV/Å unless a doubt says otherwise.", "dft": "Plane-wave PAW DFT in VASP 6.6.1, with a cutoff of 520 eV, the single k-point (0.25, 0.25), Gaussian smearing of 0.02 eV, a dipole correction, and no spin unless a note says so. A value is r²SCAN+rVV10's unless it names another method.", "vibrations": "Each method's force constants are from central differences of its forces, at ±0.03 Å, or ±0.015 Å for an H on C, N, O, F or another H. Only the atoms whose positions are listed move: the added and the reacting groups, some other groups whose bond to H the step stretches, shortens or turns, and some of the atoms that hold them. The others are held in place, and atoms that a translation of the slab relates share their constants.", "bands": "A band gathers nearby modes with one assignment, and gives their summed intensity and their mean wavenumber, weighted by the intensities of r²SCAN+rVV10's modes. Another method's modes, and those with every moving H replaced by D, are matched by overlap, and left out where that is poor. Modes under 300 cm⁻¹ aren't given, nor the slab's own, nor most that are dark because like groups move out of phase. A band's coupling is the kinetic energy that the held neighbours would have as free masses, as a share of its own. It's stated from 4%, where the band is less sure, and the band is left out from 8%, or from 30% for a ligand's own motion. Some that are given still lie among the slab's own phonons, and would mix with them.", "assignments": "Our code makes the assignments, by each bond's share of the potential energy and the bends' kinetic energies. Shares are rough for bends, and for bonds in a ring or a bridge, so a name with a share under half is unsure too. “On” lists a group's bonded neighbours, and a dash says nothing of a bond's order. Symmetric and antisymmetric compare a bridge's bonds to like atoms, and otherwise the like bonds of the atom that is named first. A force constant is the Cartesian one between the bond's two atoms, along the bond, and not a valence one.", "intensities": "An intensity is the usual double-harmonic one, per mole of cells, for only the named directions of the field. The normal one is from the slope of the whole cell's dipole, so it includes the slab's screening, and is that for a field in the vacuum. That slope is found from the forces in fields of ±0.1 V/Å. The in-plane one sums both directions, from PBEsol's Born charges by perturbation theory, with no dipole correction. These are rough on so few k-points, and what their sum misses zero by is taken off the slab's own heavy atoms. ", "anharmonicity": "“With anharmonicity” is an estimate for stretches of H, which takes each bond as a Morse oscillator whose exponent is from DFT's forces at ±0.06 Å, with one exponent for all of a carbon's H. It's rough for hydrogen-bonded groups."}, "known_errors": ["Against 31 measured bands of groups on semiconductors, r²SCAN+rVV10's wavenumbers (with anharmonicity for stretches of H, and otherwise harmonic) are a median 0.6% off, or 12 cm⁻¹, with 12 too high. 30 are within 6%, and the worst is 7% off. Of 23 differences of 20 cm⁻¹ or more between like bands, 23 have the right sign, and their median error is 30%. That passed our marks, which were a median of 2.5%, nine in ten within 6%, four signs in five, and differences to 50%.", "Intensities weren't checked on surfaces. In 21 measured bands of 8 small gases, r²SCAN+rVV10's are a median 18% off, and lie between 0.7 and 1.6 times the measured ones, which are themselves unsure by 10 to 20%.", "On 10 structures, letting one more shell of atoms move moved the bands above 1200 cm⁻¹ by a median of under 0.1% (at most 0.9%), and moved or split the lower ones by a median 0.7% (at most 7.4%). The former's intensities of over 10 km/mol changed by a median of under 1% (at most 87%).", "On 10 structures, a cutoff of 800 eV with finer grids (or on a metal a finer k-mesh and semicore shells) moved the bands above 1200 cm⁻¹ by a median 0.4% (at most 0.9%), and moved or split the lower ones by a median 0.2% (at most 2.1%). The former's intensities of over 10 km/mol changed by a median 3% (at most 25%).", "Wavenumbers are unscaled, and are for this one structure at rest, with its periodic images moving in phase. Overtones, Fermi resonances, line widths, temperature, other conformers and sites, and coupling to groups that are held are all left out."], "after_the_step": {"moving_atoms": "Ge₂SiH₂Cl₂", "modes_given": "9 of 21", "bands": [{"assignment": "Si–H stretch of SiH on two Cl and Ge", "at": "Si145", "modes": 1, "harmonic_per_cm": {"r²SCAN+rVV10": 2230, "rev-vdW-DF2": 2150, "PBEsol": 2156}, "with_anharmonicity_per_cm": 2150, "harmonic_with_D_per_cm": 1605, "normal_intensity_km_per_mol": {"r²SCAN+rVV10": 12, "rev-vdW-DF2": 12, "PBEsol": 9.6}, "in_plane_intensity_km_per_mol": {"PBEsol": 73}, "bond_Å": {"r²SCAN+rVV10": 1.478, "rev-vdW-DF2": 1.491, "PBEsol": 1.494}, "force_constant_eV_per_Å2": 17.4}, {"assignment": "Ge–H stretch of GeH on three Si", "at": "Ge11", "modes": 1, "harmonic_per_cm": {"r²SCAN+rVV10": 2070, "rev-vdW-DF2": 1977, "PBEsol": 2004}, "with_anharmonicity_per_cm": 1991, "harmonic_with_D_per_cm": 1474, "normal_intensity_km_per_mol": {"r²SCAN+rVV10": 15, "rev-vdW-DF2": 15, "PBEsol": 12}, "in_plane_intensity_km_per_mol": {"PBEsol": 50}, "bond_Å": {"r²SCAN+rVV10": 1.54, "rev-vdW-DF2": 1.555, "PBEsol": 1.549}, "force_constant_eV_per_Å2": 15.1}, {"assignment": "bend of SiH on two Cl and Ge", "at": "Si145", "modes": 1, "harmonic_per_cm": {"r²SCAN+rVV10": 776, "rev-vdW-DF2": 741, "PBEsol": 733}, "normal_intensity_km_per_mol": {"r²SCAN+rVV10": 9.9, "rev-vdW-DF2": 9.4, "PBEsol": 7.6}, "in_plane_intensity_km_per_mol": {"PBEsol": 64}}, {"assignment": "bend of SiH on two Cl and Ge", "at": "Si145", "modes": 1, "harmonic_per_cm": {"r²SCAN+rVV10": 730, "rev-vdW-DF2": 697, "PBEsol": 690}, "harmonic_with_D_per_cm": 553, "normal_intensity_km_per_mol": {"r²SCAN+rVV10": 62, "rev-vdW-DF2": 58, "PBEsol": 60}, "in_plane_intensity_km_per_mol": {"PBEsol": 91}}, {"assignment": "bend of GeH on three Si", "at": "Ge11", "modes": 2, "harmonic_per_cm": {"r²SCAN+rVV10": 574, "rev-vdW-DF2": 546, "PBEsol": 542}, "range_per_cm": [572, 576], "harmonic_with_D_per_cm": 409, "normal_intensity_km_per_mol": {"r²SCAN+rVV10": 0.0, "rev-vdW-DF2": 0.0, "PBEsol": 0.0}, "in_plane_intensity_km_per_mol": {"PBEsol": 410}}, {"assignment": "antisymmetric Si–Cl stretch of Cl on Si", "at": "Cl146 Cl147", "modes": 1, "harmonic_per_cm": {"r²SCAN+rVV10": 566, "rev-vdW-DF2": 539, "PBEsol": 557}, "normal_intensity_km_per_mol": {"r²SCAN+rVV10": 14, "rev-vdW-DF2": 15, "PBEsol": 11}, "in_plane_intensity_km_per_mol": {"PBEsol": 99}, "bond_Å": {"r²SCAN+rVV10": 2.048, "rev-vdW-DF2": 2.068, "PBEsol": 2.054}, "force_constant_eV_per_Å2": 14.9}, {"assignment": "symmetric Si–Cl stretch of Cl on Si", "at": "Cl146 Cl147", "modes": 1, "harmonic_per_cm": {"r²SCAN+rVV10": 512, "rev-vdW-DF2": 489, "PBEsol": 505}, "harmonic_with_D_per_cm": 499, "normal_intensity_km_per_mol": {"r²SCAN+rVV10": 13, "rev-vdW-DF2": 12, "PBEsol": 16}, "in_plane_intensity_km_per_mol": {"PBEsol": 100}, "bond_Å": {"r²SCAN+rVV10": 2.054, "rev-vdW-DF2": 2.074, "PBEsol": 2.059}, "force_constant_eV_per_Å2": 14.4}, {"assignment": "Ge–Si stretch of SiH on two Cl and Ge", "at": "Si145", "share_percent": 70, "modes": 1, "harmonic_per_cm": {"r²SCAN+rVV10": 354, "rev-vdW-DF2": 339, "PBEsol": 341}, "harmonic_with_D_per_cm": 342, "normal_intensity_km_per_mol": {"r²SCAN+rVV10": 0.4, "rev-vdW-DF2": 0.1, "PBEsol": 0.2}, "in_plane_intensity_km_per_mol": {"PBEsol": 5.0}, "bond_Å": {"r²SCAN+rVV10": 2.359, "rev-vdW-DF2": 2.375, "PBEsol": 2.368}, "force_constant_eV_per_Å2": 9.2}], "agreement": "rev-vdW-DF2's wavenumbers lie a mean 4.4% below r²SCAN+rVV10's, and it agrees on the order of 7 of 7 pairs of bands 20 to 200 cm⁻¹ apart. PBEsol's wavenumbers lie a mean 3.7% below r²SCAN+rVV10's, and it agrees on the order of 7 of 7 pairs of bands 20 to 200 cm⁻¹ apart.", "positions_Å": "Ge11 8.42 7.65 13.81; Ge15 8.38 11.54 13.70; Si145 7.61 11.54 15.93; Cl146 5.66 10.91 15.87; Cl147 8.72 10.23 17.04; H148 7.75 7.67 15.19; H149 7.63 12.85 16.61"}, "difference_spectrum": {"about": "r²SCAN+rVV10's harmonic spectrum of the moving groups alone, after the step less before, for a field along the normal, with Gaussian lines 20 cm⁻¹ wide at half height. These are its largest peaks above 950 cm⁻¹ that come from the bands given, each as the km/mol of one line of the same height. A band that only shifts makes a loss beside a gain, though one of the two can be too low or too weak to be listed. Gases aren't included. Nor are any groups that were held, whose intensities can change by as much or more, as an adsorbate screens or turns them.", "peaks": [{"per_cm": 2230, "gain": 12, "mostly": "Si–H stretch of SiH on two Cl and Ge"}, {"per_cm": 2070, "gain": 15, "mostly": "Ge–H stretch of GeH on three Si"}]}, "notes": ["No bands were calculated before the step, where the reacting site has only bare atoms."], "run_times": ["r²SCAN+rVV10 relaxation in VASP, after a rough warm-up in PBEsol (149 atoms): 2,127 s on 32 vCPUs (AMD EPYC).", "r²SCAN+rVV10 force constants and dipole derivatives by finite differences in VASP, after a rough warm-up in PBEsol, 2 runs (149 atoms): 13,435 to 14,975 s each on 32 vCPUs (AMD EPYC).", "r²SCAN+rVV10 forces in two fields along the normal in VASP, after a rough warm-up in PBEsol (149 atoms): 1,061 s on 32 vCPUs (Intel Xeon).", "rev-vdW-DF2 relaxation in VASP, after a rough warm-up in PBEsol (149 atoms): 1,914 s on 16 vCPUs (Intel Xeon).", "rev-vdW-DF2 force constants and dipole derivatives by finite differences in VASP, after a rough warm-up in PBEsol (149 atoms): 16,709 s on 16 vCPUs (Intel Xeon).", "rev-vdW-DF2 forces in two fields along the normal in VASP, after a rough warm-up in PBEsol (149 atoms): 1,672 s on 16 vCPUs (AMD EPYC).", "PBEsol relaxation in VASP, after a rough warm-up in PBEsol (149 atoms): 1,399 s on 16 vCPUs (AMD EPYC).", "PBEsol force constants and dipole derivatives by finite differences in VASP, after a rough warm-up in PBEsol (149 atoms): 11,229 s on 16 vCPUs (AMD EPYC).", "PBEsol Born charges by perturbation theory in VASP, after a rough warm-up in PBEsol (149 atoms): 4,119 s on 16 vCPUs (AMD EPYC).", "PBEsol forces in two fields along the normal in VASP, after a rough warm-up in PBEsol (149 atoms): 801 s on 16 vCPUs (AMD EPYC)."]}